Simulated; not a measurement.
{"formula": "Y2GeMoO8", "space_group": "I-4", "property": "quasiparticle band gap", "method": {"name": "G₀W₀ from r²SCAN, without phonons or spin–orbit coupling, but for the values that name the coupling", "program": "dft", "known_error": "In our tests on 47 oxides of early transition metals, G₀W₀ from r²SCAN was nearly always too wide: by 0.3 eV on average against ten band gaps, and by 1.2 against 37 edges of absorption. With Ti, V or Cr that is probably partly because our basis is incomplete."}, "notes": ["For the gap with spin–orbit coupling, each band edge is moved as the coupling moves it in r²SCAN.", "Excitons absorb light below this gap: by some tens of meV in a covalent semiconductor, by up to several tenths of an eV in an oxide, and by 1 to 4 eV where molecular ions or separate groups, such as NO₂⁻ or VO₄³⁻, hold them.", "The DFT code gives the quasiparticle levels, and our own scripts extrapolate them in plane waves and k-points and interpolate them onto a denser mesh of k-points.", "Coordinates of k are in the reciprocal axes of the conventional cell."], "caution": "Some of these results are doubtful; see the notes after them.", "values": {"band_gap_eV": 4.61, "gap_type": "indirect", "valence_top_at": "zone-boundary point k = (0, 0, 1)", "conduction_bottom_at": "zone-boundary point k = (0.5, 0.5, 0)", "least_direct_gap_eV": 4.71, "least_direct_gap_at": "zone-boundary point k = (0, 0, 1)", "numerical_error_eV": 0.06, "quasiparticle_weight_at_valence_top": 0.76, "quasiparticle_weight_at_conduction_bottom": 0.78, "gap_between_the_same_states_in_r²SCAN_eV": 2.83, "gap_between_the_same_states_with_bare_exchange_eV": 13.3, "band_gap_with_spin_orbit_eV": 4.61, "least_direct_gap_with_spin_orbit_eV": 4.71}, "structure": {"cell": {"a": 5.093, "c": 11.037}, "sites": [["Y", "2a", 0, 0, 0], ["Y", "2c", 0, 0.5, 0.25], ["Ge", "2b", 0, 0, 0.5], ["Mo", "2d", 0, 0.5, 0.75], ["O", "8g", 0.1559, 0.2418, 0.8318], ["O", "8g", 0.1671, 0.7575, 0.4134]], "relaxed_in": "r²SCAN", "starting_structure": "a guess, made by putting other elements into another crystal's structure, and relaxing or resizing it with learned potentials"}, "ground_state": {"method": "r²SCAN", "program": "dft", "energy_above_hull_meV_per_atom": 0, "band_gap_eV": 2.8, "magnetic_order": "none"}, "notes_on_the_results": {"notes": ["Those differ slightly, which adds to the error of any difference between the runs, and can by itself fail a check.", "In r²SCAN the valence-band top is at a point near k = (0.09, 0.53, 0.02), where G₀W₀'s band is too near its own top to tell which is higher.", "On 32 k-points, with the screening and the empty bands cut off at 100 eV, G₀W₀'s gap is an unconverged 4.50 eV. Extrapolating the mesh, from 16 and 32 points, changes that by −0.01 eV. Extrapolating the basis, by runs with harder PAW files and cutoffs of up to 260 eV on a coarser mesh, and by a remainder that is fitted to higher cutoffs in small cells, changes it by +0.11 eV. The numerical error is about ±0.06 eV, mostly from the basis.", "Spin–orbit coupling changes r²SCAN's gap by under 0.02 eV."]}, "run_times": {"this_property": ["G₀W₀@r²SCAN quasiparticle energies with their ground state, 3 runs (12 atoms, 374 bands, 100 eV screening cutoff): from 26 s (16 k-points) to 54 s (32 k-points) on 4 vCPUs (Intel Xeon), summing to 1.9 min.", "G₀W₀@r²SCAN quasiparticle energies with their ground state, 2 runs (12 atoms, 16 k-points): 8.4 min (399 bands, 105 eV screening cutoff) and 13 min (738 bands, 165 eV screening cutoff) on 4 vCPUs.", "G₀W₀@r²SCAN quasiparticle energies with their ground state (12 atoms, 16 k-points, 1,412 bands, 260 eV screening cutoff): 20 min on 16 vCPUs (AMD EPYC).", "r²SCAN single point with band energies, 2 runs (12 atoms, 75 k-points): 10 s (bands at 5 k-points) and 10 s (bands at 2 k-points) on 4 vCPUs (Intel Xeon).", "r²SCAN+SOC single point with band energies (12 atoms, 75 k-points, with a search for the band edges over many further k-points): 14 s on 16 vCPUs (AMD EPYC).", "Together these used 7.0 vCPU-hours."]}}